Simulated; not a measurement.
{"formula": "Ag2SiF8", "space_group": "C2/m", "property": "magnetic ordering temperature, exchange couplings and magnons", "method": {"name": "r²SCAN fit to collinear orders' energies, with a classical Monte Carlo", "program": "The DFT code and UppASD 6.0.2", "known_error": "Our tests had too few crystals with such spins to give its error."}, "notes": ["These values belong to the calculated collinear order, which may well not be the real one, and another order would have others.", "The couplings are from the energies of collinear orders, with the relaxed crystal held. 19 runs were made, in cells of up to 22 atoms. The k-meshes have 72 to 147 points.", "The Curie–Weiss temperature is much rougher than an ordering temperature, and can have the wrong sign where couplings compete.", "A coupling's neighbours are the number of such pairs that an atom of its first site has, on average.", "With the same couplings, quantum spins S would have mean-field and Curie–Weiss temperatures (S + 1)/S times as large as these classical ones.", "The remaining notes are on the crystal's structure and ground state.", "r²SCAN can choose the wrong magnetic order, or give one to a crystal that really has none."], "caution": "Some of these results are doubtful; see the notes after them.", "structure": {"cell": {"a": 8.757, "b": 6.974, "c": 4.58, "beta": 92.4}, "sites": [["Ag", "4i", 0.3584, 0, 0.7468], ["Si", "2a", 0, 0, 0], ["F", "4i", 0.1208, 0, 0.7121], ["F", "4i", 0.4088, 0, 0.2575], ["F", "8j", 0.1095, 0.1689, 0.1657]], "relaxed_in": "r²SCAN", "starting_structure": "a calculated one from the Alexandria database"}, "values": {"neel_temperature_K": null, "mean_field_temperature_K": null, "curie_weiss_temperature_K": -70, "model_keeps_the_order": null, "magnon_bandwidth_meV": null, "mean_spins_with_what_they_induce_μB": {"Ag": 1.0}, "chief_couplings": [{"pair": "Ag–Ag", "distance_Å": 3.32, "neighbours": 1, "spins": "parallel", "J_meV": 0.8}, {"pair": "Ag–Ag", "distance_Å": 3.43, "neighbours": 1, "spins": "opposed", "J_meV": -13.0}, {"pair": "Ag–Ag", "distance_Å": 4.58, "neighbours": 2, "spins": "opposed", "J_meV": -2.3}, {"pair": "Ag–Ag", "distance_Å": 5.6, "neighbours": 4, "spins": "opposed", "J_meV": -0.18}, {"pair": "Ag–Ag", "distance_Å": 6.97, "neighbours": 2, "spins": "parallel", "J_meV": -0.27}]}, "ground_state": {"method": "r²SCAN", "program": "dft", "energy_above_hull_meV_per_atom": 42, "magnetic_order": "antiferromagnetic"}, "notes_on_the_results": {"notes": ["They are fitted to E = −Σ J e·e over pairs of unit vectors, so a positive J favours parallel spins. There are 10 couplings, out to 7.1 Å, which take in those of longer bonds. Of the couplings, 5 are too small to tell from none, and taken as none. The fit misses the energies by 0.25 meV per spin, where those energies span 19 meV per spin. With only 7 of the couplings it misses by 0.30, so the others may be standing in for something else, and the results are rough. Divalent silver is like divalent copper, for which KCuF₃ came out over four times too warm, and it has hardly been tested here.", "All of one atom's couplings add up to: Ag +18.7 meV. In such a sum each counts as positive where it favours this order. In the model, parallel spins lie 18 meV per spin above this order, with the structure held.", "Cooled in UppASD, the model ends in a spiral or canted state, 0.24 meV per spin below this order. That gain is 2.5% of the cooled state's energy. In that state the Ag–Ag pairs at 5.60 Å that are opposed in this order have a mean cosine of −0.31, and the Ag–Ag pairs at 6.97 Å that are parallel in this order have a mean cosine of −0.81. The gain is under twice what the fit misses its own energies by, so it doesn't show which state is really lower.", "In a classical Monte Carlo (UppASD) the cooled state orders at 16 K, against 74 K in mean field. Since that state isn't the collinear order that was calculated, neither of its temperatures is given as a value.", "The remaining notes are on the crystal's structure and ground state.", "Without a U, the gap in r²SCAN of a compound with moments on an open d shell can be several times too narrow."]}, "run_times": {"this_property": ["r²SCAN single point, 17 runs (22 atoms, spin-polarised): from 8 s to 20 s (both of those: 96 k-points) on 16 vCPUs (AMD EPYC), summing to 3.3 min.", "r²SCAN single point, 2 runs (11 atoms, 147 k-points, spin-polarised): 14 to 16 s each on 4 vCPUs (AMD EPYC).", "UppASD, classical Heisenberg Monte Carlo temperature scan with the model's ground state (4 spins and 20 couplings per cell, supercells of some thousands of spins): 33 s on 16 vCPUs (AMD EPYC).", "Together these used 64 vCPU-minutes."]}}